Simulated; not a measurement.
{"formula": "Li2SeO4·H2O", "space_group": "P2_1", "property": "spin–orbit splittings at the band edges", "method": {"name": "r²SCAN with spin–orbit coupling", "program": "dft", "known_error": "In our tests on 11 semiconductors with no atom heavier than tellurium, r²SCAN's split-off energies were typically 5% under the measured ones (in Carrier and Wei, arXiv:cond-mat/0403409), while its gaps are usually too narrow, and its spin splittings have had only one test against measurement (Sakano et al., arXiv:1205.3005)."}, "notes": ["The bands, and so the gap, were made self-consistent with spin–orbit coupling, with no atom moved.", "Coordinates of k are in the reciprocal axes of the conventional cell.", "The remaining notes are on the crystal's structure and ground state.", "The gap in r²SCAN is typically 20 to 30% too narrow, by our tests."], "structure": {"cell": {"a": 5.588, "b": 4.98, "c": 8.411, "beta": 107.28}, "sites": [["Li", "2a", 0.0607, 0, 0.3975], ["Li", "2a", 0.1843, 0.5114, 0.003], ["H", "2a", 0.4574, 0.8762, 0.3215], ["H", "2a", 0.5086, 0.115, 0.4509], ["Se", "2a", 0.2175, 0.012, 0.7924], ["O", "2a", 0.0542, 0.1336, 0.6107], ["O", "2a", 0.109, 0.1399, 0.9379], ["O", "2a", 0.1795, 0.6835, 0.7894], ["O", "2a", 0.4085, 0.9549, 0.4133], ["O", "2a", 0.4884, 0.5957, 0.1738]], "relaxed_in": "r²SCAN", "starting_structure": "a measured one from the Crystallography Open Database"}, "values": {"r²SCAN_gap_without_the_coupling_eV": 5.1, "r²SCAN_gap_with_the_coupling_eV": 5.1, "valence_top_at": "near k = (0.42, 0, −0.42)", "conduction_bottom_at": "Γ", "valence_spin_splitting_meV": 1, "valence_spin_splitting_coefficient_α_eV_Å": "under 0.05", "conduction_spin_splitting_meV": 0, "conduction_spin_splitting_coefficient_α_eV_Å": "under 0.05"}, "ground_state": {"method": "r²SCAN", "program": "dft", "energy_above_hull_meV_per_atom": 2, "magnetic_order": "none"}, "notes_on_the_results": {"notes": ["Without the coupling, neither edge is a threefold level that lies clear of the other bands, so no split-off energy is given.", "Spins at the valence edge: the band's two branches lie 1.1 meV apart. The edge lies 0.100 Å⁻¹ from the zone-boundary point k = (0.5, 0, −0.5), where time reversal makes them meet, and under 1 meV higher than the band there. Near that point they have no splitting that is linear in k, or one with a coefficient under 0.05 eV Å. The fit gives about 0.010, which is too small to be resolved here.", "Spins at the conduction edge: the band's two branches lie within 1 meV of each other. Near Γ they have no splitting that is linear in k, or one with a coefficient under 0.05 eV Å."]}, "run_times": {"this_property": ["r²SCAN+SOC single point with band energies (20 atoms, 48 k-points, with a search for the band edges over many further k-points): 37 s on 16 vCPUs (AMD EPYC)."]}}